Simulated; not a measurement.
{"formula": "Cu2ZnSnSe4", "space_group": "I-42m", "property": "the phonon spectrum, its stability, and the vibrational entropy and zero-point energy", "method": {"name": "harmonic phonons, starting from the crystal as relaxed in r²SCAN", "program": "dft", "settings": {"functional": "r2SCAN"}, "run_in": "r²SCAN", "by_quantity": ["standard entropy: r²SCAN, harmonic, at 298 K", "heat capacity: r²SCAN, harmonic, at constant volume, at 298 K", "highest phonon at Γ without LO–TO splitting: r²SCAN, harmonic"], "in_general": "Force constants come from frozen waves, after relaxing the crystal again if the functional is another, and the LO–TO splitting from Born charges. Anharmonicity is left out, so a structure that heat keeps stable can have imaginary modes. Soft modes depend strongly on the cell, and therefore on the functional. Nine in ten simple crystals' entropies lie within 6% of measured ones (76 tests; CRC Handbook; Robie and Hemingway, 1995). The DFT code gives the forces and Born charges. Our own scripts find the force constants and frequencies at the calculated wavevectors. phonopy interpolates between them, and the scripts sum over its modes."}, "notes": ["Harmonic phonons with r²SCAN, by frozen waves at 4 distinct wavevectors, interpolated by phonopy from a superlattice that is at least 11 Å across. The electrons are smeared by 0.15 eV, which weakens any anomaly that comes from the Fermi surface.", "Dispersion: every mode's frequency in cm⁻¹ along three lines from Γ, in the reciprocal axes of the conventional cell, up to the wave that doubles the primitive cell. A point with * is interpolated."], "structure": {"cell": {"a": 5.689, "c": 11.422}, "sites": [["Cu", "4d", 0, 0.5, 0.25], ["Zn", "2a", 0, 0, 0], ["Sn", "2b", 0, 0, 0.5], ["Se", "8i", 0.2411, 0.2411, 0.1342]], "relaxed_in": "r²SCAN", "starting_structure": "a calculated one from the Materials Project"}, "values": {"has_no_imaginary_phonon_by_r²SCAN": true, "lowest_optical_phonon_at_Γ_(negative_if_imaginary)_by_r²SCAN_in_cm⁻¹": 59, "highest_phonon_at_Γ_without_the_LO_shift_by_r²SCAN_in_cm⁻¹": 228, "lowest_phonon_among_the_waves_that_double_the_cell_(negative_if_imaginary)_by_r²SCAN_in_cm⁻¹": 45, "most_imaginary_phonon_(negative_or_0_if_there_is_none)_by_r²SCAN_in_cm⁻¹": 0, "top_of_the_phonon_spectrum_by_r²SCAN_in_cm⁻¹": 243, "mean_phonon_frequency_by_r²SCAN_in_cm⁻¹": 142, "ratio_of_the_lowest_phonon_gap's_upper_edge_to_its_lower_(1_if_there_is_no_gap)_by_r²SCAN": 1.11, "zero-point_energy_by_r²SCAN_in_meV_per_atom": 26.3, "vibrational_entropy_at_298_K_by_r²SCAN_in_J/(K·mol_of_atoms)": 38.3, "harmonic_heat_capacity_at_298_K_by_r²SCAN_in_J/(K·mol_of_atoms)": 23.8}, "notes_on_the_results": {"notes": ["Stability: no mode is imaginary at the wavevectors that were calculated, and the interpolation finds none between them, though it can miss a weak instability to a uniform strain.", "At Γ the optical modes are at 59 (×2), 67, 80, 86 (×2), 145, 150 (×2), 173, 175, 180 (×2), 186, 194 (×2), 201, 216 (×2), 217 and 228 cm⁻¹. The whole spectrum's top is 243 cm⁻¹.", "On the zone's boundary, where a wave doubles the cell, the lowest mode at each point is 45 cm⁻¹ at q = (1/2, 1/2, 0), 49 cm⁻¹ at q = (0, 0, 1) and 52 cm⁻¹ at q = (1/2, 0, 1/2). The softest has 54% of its kinetic energy on Cu and 46% on Se, and moves the atoms mostly perpendicular to c. Cu moves furthest. Here q is in the reciprocal axes of the conventional cell.", "Branches, with each element's share of their kinetic energy: 12 from 0 to 156 cm⁻¹ (37% Cu, 34% Se, 15% Sn, 14% Zn); 12 from 173 to 243 cm⁻¹ (66% Se, 13% Cu, 11% Zn, 10% Sn). The gap between them is 17 cm⁻¹ wide, and the frequency of its upper edge is 1.11 times that of its lower edge.", "The mean frequency is 142 cm⁻¹. By element it is 118 for Cu, 138 for Zn, 137 for Sn and 155 for Se. At 298 K the root-mean-square displacement along one axis, averaged over all directions, is 0.133 Å for Cu, 0.116 Å for Zn, 0.098 Å for Sn and 0.101 Å for Se.", "The zero-point energy is 26.3 meV per atom, and the vibrational free energy, with it, is −38 meV per atom at 298 K, −187 at 600 K and −445 at 1000 K. At 298 K the entropy is 38.3 and the heat capacity at constant volume 23.8 J/(K·mol of atoms), which is 96% of 3R. These leave out anharmonicity, thermal expansion and the electrons' part.", "Along (ζ, 0, 0), ζ = 0: 0 (×3), 59 (×2), 67, 80, 86 (×2), 145, 150 (×2), 173, 175, 180 (×2), 186, 194 (×2), 201, 216 (×2), 217, 228; ζ = 1/4*: 32, 38, 55, 64, 67, 67, 72, 82, 86, 143, 144, 145, 176, 178, 178, 183, 185, 195, 198, 201, 208, 220, 222, 226; ζ = 1/2*: 52, 56, 60, 61, 74, 76, 80, 81, 103, 125, 131, 146, 173, 175, 183, 188, 191, 196, 197, 201, 204, 218, 226, 230; ζ = 3/4*: 51, 57, 57, 62, 66, 67, 75, 76, 106, 113, 141, 153, 175, 180, 184, 189, 191, 191, 194, 199, 207, 218, 226, 235; ζ = 1: 49 (×2), 54, 56 (×2), 66, 72 (×2), 101, 109, 156 (×2), 177, 184 (×2), 187, 191 (×2), 192, 192, 208, 218 (×2), 243.", "Along (ζ, ζ, 0), ζ = 0: as above; ζ = 1/8*: 21, 24, 43, 60, 65, 67, 75, 83, 86, 144, 146, 147, 175, 176, 181 (×2), 184, 193, 198, 201, 211, 216, 222, 227; ζ = 1/4*: 37, 48, 60, 62, 63, 75, 77, 77, 84, 141 (×2), 146, 176, 179, 179, 183, 190, 191, 199, 202, 208, 217, 223, 228; ζ = 3/8*: 45, 53, 54, 59, 60, 60, 67, 81, 109, 137, 139, 145, 176, 182, 183, 184, 190, 194, 196, 198, 211, 217, 219, 232; ζ = 1/2: 45, 47, 50, 50, 53, 57, 75, 79, 126, 130, 139, 144, 178, 183, 184, 186, 189, 194, 194, 195, 214, 216, 217, 234.", "Along (0, 0, ζ), ζ = 0: as above; ζ = 1/4*: 17 (×2), 29, 59 (×2), 65, 78, 84 (×2), 143, 151 (×2), 174, 178, 180 (×2), 184, 194 (×2), 201, 216 (×2), 217, 230; ζ = 1/2*: 32 (×2), 57, 59 (×2), 61, 73, 79 (×2), 136, 153 (×2), 178, 179, 182 (×2), 183, 193 (×2), 198, 215, 217 (×2), 235; ζ = 3/4*: 43 (×2), 56, 58 (×2), 68, 74 (×2), 82, 123, 155 (×2), 178, 183 (×2), 184, 189, 192 (×2), 195, 211, 218 (×2), 241; ζ = 1: 49 (×2), 54, 56 (×2), 66, 72 (×2), 101, 109, 156 (×2), 177, 184 (×2), 187, 191 (×2), 192, 192, 208, 218 (×2), 243."], "on_the_method": {"caveats": ["This is the stannite ordering. Neutron studies find the kesterite ordering, with Cu and Zn partly mixed."]}}, "run_times": {"this_calculation": ["r²SCAN single point (8 atoms, 576 k-points): 31 s on 4 vCPUs (AMD EPYC).", "r²SCAN single point, 34 runs: from 31 s (8 atoms, 576 k-points) to 3.0 min (16 atoms, 288 k-points) on 16 vCPUs, summing to 46 min.", "phonopy, phonon spectrum and thermal properties from given force constants (8 atoms): 3 s on 4 vCPUs (Intel Xeon).", "phonopy, phonon dispersion from given force constants (8 atoms): 2 s on 4 vCPUs (Intel Xeon).", "Together these used 12 vCPU-hours."]}}